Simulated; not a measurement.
{"formula": "RbLuGeSe3", "space_group": "P2_1/m", "property": "orbital make-up of the electronic states", "method": {"name": "r²SCAN+rVV10, with Löwdin's projections of the states", "program": "our DFT code", "known_error": "In our tests on 61 crystals, our DFT code and VASP agreed within 0.05 eV on a centre and 1 point on a share nine times in ten, but another choice of orbitals often changes a share by 10 to 60% of itself, and typically moves a centre by 0.1 eV, or by 0.3 for an early metal's d and 0.7 for a metal's p."}, "notes": ["Our DFT code projects the states on free atoms' orbitals, made orthogonal by Löwdin's method, and our own script averages over energy, so counts and shares are approximate.", "A shell's centre is the mean energy of the middle 80% of its filled states, over all its element's atoms, and its marks are the means around their 10% and 90% points. Its count includes its share of the bonds, so a formally empty shell has one too.", "Energies are from the valence-band top, and states are counted down to −12 eV, or −17 for Rb 4p, Lu 5d, Ge 4s, Ge 4p and Se 4p. A shell may have gaps between its marks, so its centre is a mean and needn't be a level. Weight in a distant band can pull a mark far out, and the centre too.", "The shares of the highest filled and the lowest empty state are means over any states that are degenerate with them. Those within 0.3 eV can differ, since a flatter band nearby can outweigh that state.", "The rest of the states lies in shells that aren't named, such as most elements' outer s, or in no orbital, as between the atoms. Most metals' empty p shells aren't projected on, so their neighbours' counts and shares take in part of that weight.", "The d shell of Lu is wide enough to take in part of the neighbours' states, so its weight in the filled states can be too high.", "r²SCAN puts Lu's filled 4f levels too high, so their centre is too shallow.", "These states are calculated without spin–orbit coupling, which would split Lu 4f, Rb 4p and Se 4p.", "The remaining notes are on the crystal's structure and ground state.", "The gap in r²SCAN+rVV10 is typically 20 to 30% too narrow, by our tests."], "values": {"filled_shells": {"Rb 4p": {"electrons_per_atom": 6.0, "centre_eV": -11.17, "lower_mark_eV": -11.4, "upper_mark_eV": -11.1}, "Lu 5d": {"electrons_per_atom": 1.9, "centre_eV": null, "lower_mark_eV": null, "upper_mark_eV": -1.5}, "Lu 4f": {"electrons_per_atom": 14.0, "centre_eV": -4.49, "lower_mark_eV": -4.5, "upper_mark_eV": -4.4}, "Ge 4s": {"electrons_per_atom": 1.7, "centre_eV": -7.31, "lower_mark_eV": -12.1, "upper_mark_eV": -1.1}, "Ge 4p": {"electrons_per_atom": 2.2, "centre_eV": null, "lower_mark_eV": null, "upper_mark_eV": -1.2}, "Se 4p": {"electrons_per_atom": 4.7, "centre_eV": -2.36, "lower_mark_eV": -4.3, "upper_mark_eV": -1.0}}, "shares_within_0.3_eV_of_the_valence_band_top_percent": {"Se 4p": 61, "Ge 4s": 21, "Ge 4p": 10, "Lu 5d": 4, "the rest": 4}, "shares_within_0.3_eV_of_the_conduction_band_bottom_percent": {"Ge 4p": 49, "Se 4p": 20, "Ge 4s": 14, "Lu 5d": 2, "the rest": 15}, "shares_of_the_highest_filled_state_percent": {"Se 4p": 65, "Ge 4s": 21, "Ge 4p": 8, "Lu 5d": 3, "the rest": 3}, "shares_of_the_lowest_empty_state_percent": {"Ge 4p": 50, "Se 4p": 16, "Ge 4s": 12, "Lu 5d": 2, "the rest": 20}}, "structure": {"cell": {"a": 8.697, "b": 3.968, "c": 10.98, "beta": 110.93}, "sites": [["Rb", "2e", 0.2295, 0.25, 0.2765], ["Lu", "2e", 0.6313, 0.25, 0.1558], ["Ge", "2e", 0.1269, 0.25, 0.5569], ["Se", "2e", 0.121, 0.25, 0.7777], ["Se", "2e", 0.6062, 0.25, 0.898], ["Se", "2e", 0.6677, 0.25, 0.4228]], "relaxed_in": "r²SCAN+rVV10", "starting_structure": "a calculated one from the Open Quantum Materials Database"}, "ground_state": {"method": "r²SCAN+rVV10", "program": "our DFT code", "energy_above_hull_meV_per_atom": 5, "magnetic_order": "none"}, "notes_on_the_results": {"notes": ["Part of Lu 5d lies far down, among the s bands, which pull its lower mark down to −12.5 eV, and can pull its centre too, which comes out at −3.82 eV, so neither is given as a value.", "Part of Ge 4p lies far down, among the s bands, which pull its lower mark down to −11.9 eV, and can pull its centre too, which comes out at −4.15 eV, so neither is given as a value.", "The highest energy at which Rb 4p holds most of the states is −10.97 eV, and the next band begins 2.30 eV above that."]}, "run_times": {"this_property": ["Our DFT code, r²SCAN+rVV10 single point with density of states (12 atoms, 63 k-points, 588-point k-mesh for the density of states): 57 s on 16 vCPUs (Intel Xeon)."]}}